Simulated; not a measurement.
{"formula": "Cs4CaSn3Se9", "space_group": "R3", "property": "relaxed structure and formation energy", "method": {"name": "r²SCAN+rVV10", "program": "dft"}, "notes": ["A learned potential took the relaxation's first steps, and DFT finished it. No distortion of lower symmetry was looked for, except any that an order of spins or orbitals brings, so the crystal may be unstable against one.", "The values with spin–orbit coupling rest on a further run, with no atom moved. All the others leave it out.", "The hull is built from a list of measured and predicted phases of these elements, in the same method. Most of those were relaxed by a learned potential and then loosely by DFT, which in a few left the potential's cell as it was.", "A label such as Cs1 counts that element's sites, in the structure's order.", "The formation energy is relative to bcc Cs, fcc Ca, grey Sn and trigonal Se.", "Our list of phases has no other structure of this formula, so none was compared.", "The gap in r²SCAN+rVV10 is typically 20 to 30% too narrow, by our tests."], "values": {"formation_energy_eV_per_atom": -1.152, "energy_above_hull_meV_per_atom": 0, "cohesive_energy_eV_per_atom": 3.51, "band_gap_eV": 2.09, "gap_is_direct": true, "least_direct_gap_eV": 2.09, "density_g_per_cm3": 4.73, "volume_Å3_per_atom": 33.83, "magnetic_order": "none", "formation_energy_with_spin_orbit_eV_per_atom": -1.151, "band_gap_with_spin_orbit_eV": 2.05, "least_direct_gap_with_spin_orbit_eV": 2.05, "dimensions_of_bonding": 3, "is_polar": true, "nearest_neighbours_Å": {"Sn–Se": 2.49, "Ca–Se": 2.97, "Cs–Se": 3.66}, "neighbours": {"Cs1": "9 Se (3 at 3.79, 3 at 3.82 and 3 at 3.90 Å)", "Cs2": "9 Se (8 at 3.66 to 3.85 and 1 at 4.38 Å), 3 Cs (2 at 4.14 and 1 at 4.26 Å) and 3 Sn (1 at 4.30, 1 at 4.38 and 1 at 4.40 Å)", "Ca": "6 Se (3 at 2.97 and 3 at 2.99 Å) [CaSe₆ octahedron, angles 77 to 99°]", "Sn": "4 Se (2 at 2.49, 1 at 2.57 and 1 at 2.60 Å) [SnSe₄ tetrahedron, angles 100 to 119°]", "Se1": "2 Sn at 2.57 and 2.60 Å (105° apart) and 4 Cs (3 at 3.79 to 3.90 and 1 at 4.38 Å)", "Se2 and Se3": "1 Sn at 2.49 Å, 1 Ca at 2.97 to 2.99 Å and 4 Cs at 3.66 to 3.84 Å"}, "lowest_mixture_of_other_formulas": [{"formula": "Cs2Sn2Se5", "space_group": "C2/c", "share_of_atoms": 0.529, "formation_energy_eV_per_atom": -0.895, "structure_is_by_analogy": true}, {"formula": "Cs2SnSe3", "space_group": "C2/m", "share_of_atoms": 0.353, "formation_energy_eV_per_atom": -1.111, "structure_is_from": "the Materials Project"}, {"formula": "CaSe", "space_group": "Fm-3m", "share_of_atoms": 0.118, "formation_energy_eV_per_atom": -2.337, "structure_is_from": "the Materials Project"}], "energy_above_that_mixture_meV_per_atom": -12}, "structure": {"cell": {"a": 14.34, "c": 9.689}, "sites": [["Cs", "3a", 0, 0, 0], ["Cs", "9b", 0.0017, 0.4388, 0.3158], ["Ca", "3a", 0, 0, 0.4648], ["Sn", "9b", 0.0172, 0.5752, 0.9151], ["Se", "9b", 0.0333, 0.5956, 0.6513], ["Se", "9b", 0.0311, 0.1876, 0.2983], ["Se", "9b", 0.1694, 0.1162, 0.6784]], "relaxed_in": "r²SCAN+rVV10", "before_relaxation": {"source": "a guess, made by putting other elements into another crystal's structure, and relaxing or resizing it with learned potentials", "space_group": "R3", "cell": {"a": 14.546, "c": 9.734}, "sites": [["Cs", "3a", 0, 0, 0], ["Cs", "9b", 0.0054, 0.4414, 0.3202], ["Ca", "3a", 0, 0, 0.4648], ["Sn", "9b", 0.0167, 0.5752, 0.9173], ["Se", "9b", 0.0334, 0.5981, 0.6545], ["Se", "9b", 0.034, 0.1879, 0.2995], ["Se", "9b", 0.1701, 0.1163, 0.6772]]}}, "notes_on_the_results": {"notes": ["Through its 6 Se, Ca shares corners with 6 Sn. Through its 4 Se, Sn shares corners with 2 Ca and 2 Sn (Sn–Se–Sn 105°). That count leaves out Cs.", "The relaxed crystal is itself among the listed phases, one built by analogy with a form of Cs₄SrSn₃Se₉.", "No moments survive from a start with parallel spins.", "The band gap is direct, at Γ."], "on_the_method": {"known_error": "On compounds with a large volume per atom in our tests, it missed measured formation enthalpies by 0.06 eV per atom and volumes by 1.7% on average. Its competing phases and elements may have used any of our builds. Put on one zero, their energies agreed within 0.13 meV per atom in nine of ten, but about one magnetic run in fifty ended in another state."}}, "run_times": {"relaxation_and_ground_state": ["The learned potential PET-MAD, first guess at the structure, which DFT may not use (17 atoms): 12 s on 4 vCPUs (AMD EPYC).", "r²SCAN+rVV10 single point, 2 runs (17 atoms): 18 s (80 k-points) and 24 s (3×3×3 k-mesh, spin-polarised) on 16 vCPUs (Intel Xeon).", "r²SCAN+rVV10 single point (17 atoms, 3×3×3 k-mesh): 19 s on 4 vCPUs (Intel Xeon).", "r²SCAN+rVV10 relaxation (17 atoms, 3×3×3 k-mesh, 6 steps): 44 s on 16 vCPUs (Intel Xeon).", "r²SCAN+rVV10 single point with band energies, 2 runs (17 atoms, 3×3×3 k-mesh): 8 s (bands at 8 k-points) and 39 s (bands at 47 k-points) on 16 vCPUs (Intel Xeon).", "r²SCAN+rVV10+SOC single point with band energies (17 atoms, 3×3×3 k-mesh, bands at 9 k-points): 29 s on 16 vCPUs (Intel Xeon).", "Together these used 45 vCPU-minutes."]}}